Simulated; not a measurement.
{"what": "Modifying a surface, as before an etch: added N, on bare RuAl(110)", "coverage": "12 N atoms in the cell, which is 12.0 per nm², or 3/2 for each (1×1) cell of the unreconstructed face", "series": "The coverage changes, through 1, 4, 8, 12 and 16 in the cell.", "method": "Plane-wave PAW DFT in our DFT code, with a smooth cutoff centred on 570 eV, a Γ-centred 3×3 mesh, a dipole correction, and Gaussian smearing of 0.2 eV, extrapolated to zero. Slabs and gases were relaxed in r²SCAN+rVV10. RPBE and rev-vdW-DF2 are single points on the r²SCAN+rVV10 structures and lattice, and of those only rev-vdW-DF2 has dispersion. The cell keeps the untreated lattice, so a modified layer can be strained. Energies have no zero-point, thermal or spin–orbit terms, and none is a barrier. Each slab's energy had a search for lower electronic states, spin-polarised ones included. Each gas is the lowest of a few shapes, in each functional's own lowest spin, which needn't be the measured ground state.", "starting_surface": "Al₃₂Ru₃₂, over 100.2 Å². The slab was cut from the bulk crystal, with 4 atomic layers. The lowest 2 are held at the bulk's places. In r²SCAN+rVV10 this slab is slightly lower with weak magnetic moments, which may be an artefact of the functional.", "search": "Basin hopping with short anneals, on the learned potentials PET-MAD-XS and PET-MAD-S (1.6), which have no spin, tried 14,550 structures, with the added atoms on the surface, in its bonds and beneath it. From the lowest, 400 more were tried on another learned potential. The lowest structures with other added elements were also tried here, first on a learned potential. The surface's own atoms could move, but none was added or lost. A structure didn't count if a molecule had come off, if two like added atoms had bonded, if one lay among the held atoms, or if it stood over 6 Å above the starting top. DFT calculated 20 of them and relaxed 7, with PET-MAD-S choosing the optimiser's steps. The lowest in this cell needn't be the real surface's form, nor one that it can reach.", "known_errors": "This kind's check against measurements passed for structures, and missed for energies and levels. In r²SCAN+rVV10, 25 bond lengths of adatoms on metals, Si and Ge were off by a mean 1.3% (0.03 Å), and the commonest site was right in all 30 layers, though for I on Ni(100) the lowest structure was a rebuilt one, and not the measured overlayer. It overbound H, O, Cl and I on metals by a mean 12% of the bond to the free atom (0.41 eV in 14 cases, against a mark of 8%), and by 28% in the four with a halogen. On those 14, rev-vdW-DF2 erred by 12% and RPBE by 5%. They take the lowest calculated coverage, which can be below the measured one. In r²SCAN+rVV10, eight changes of a work function, ionisation energy or electron affinity were off by a mean 38% (0.51 eV, against a mark of 25%), and 11 of 12 measured signs were right. The largest error was 87% (2.6 eV), for O on diamond, where the search found a rebuilt layer that the real surface needn't have. Against nine measured enthalpies of reactions among main-group gases, the bare electronic energies were off by a mean 2% (0.16 eV) in r²SCAN+rVV10, 8% in RPBE, 5% in rev-vdW-DF2 and 2% in HSE06. Against four of tungsten's fluorides, which also lack spin–orbit coupling, r²SCAN+rVV10 overbound by a mean 7% (0.9 eV). Removal energies haven't been checked against measurements, and aren't etch rates. They can jump by several eV between coverages, with how well the hole heals. Of about 1,600 whose remaining atoms another calculation also reached, a fifth were over 10% lower with the rest in its lowest known form. RPBE's removal energies can be far below the others'. In one test each on Si, TiN and HfO₂, relaxing the slabs in RPBE at its own volume raised them by 1, 5 and 19% (up to 0.65 eV), which closed under a fifth of that difference. A second search, twice as hard and from another seed, ended over 0.05 eV a cell above or below the first in 3 of 78 plain overlayers, and in 33 of 76 rebuilt layers. Those 33 differed by a median 3% of the mean reaction energy (0.04 eV), and four by over 10%. On the same structures and one k-point, VASP differed from our DFT code by a mean 0.7% in both 173 reaction energies (0.01 eV) and 100 removal energies (0.03 eV). Lower structures can still have been missed. A rebuilt layer's shift of levels depends on the structure that its search ended in, which all the methods share. In 76 such layers a second search moved it by a mean 22% (0.24 eV) in r²SCAN+rVV10, and by up to 2 eV, with a change of sign. It moved 78 plain overlayers' shifts by a mean 4%, and seven of those by 0.05 to 0.5 eV.", "doubts": ["Some of these results are doubtful; see the notes after them."], "lowest_structure_in_r²SCAN+rVV10": "Back bonds broken in the cell: 34. Added atoms that lie beneath a neighbour: 4. Atoms other than H, N, O, S and halogens that lie over 1.2 Å from the starting places that they best match: 6 Al (up to 3.2 Å; 2 lifted by over 1.5 Å, and at most 1.7) and 4 Ru (up to 2.6 Å). With so many moved, another matching of the atoms could give far fewer broken and new bonds. New bonds among the surface's own atoms: 14 Ru–Ru and 2 Al–Al.", "reaction_energies_eV (negative is downhill)": [{"reaction": "1/2 N₂(g) → N(surface)", "mean_from_the_starting_surface": {"r²SCAN+rVV10": -0.58, "RPBE": 0.08, "rev-vdW-DF2": -0.49}, "methods_on_its_sign": "they disagree, though the two with dispersion agree", "mean_from_8_to_12_in_the_cell": {"r²SCAN+rVV10": -0.66, "RPBE": 0.04, "rev-vdW-DF2": -0.54}}, {"reaction": "N(g) → N(surface)", "mean_from_the_starting_surface": {"r²SCAN+rVV10": -5.37, "RPBE": -4.97, "rev-vdW-DF2": -5.65}, "methods_on_its_sign": "they agree"}, {"reaction": "NH₃(g) → N(surface) + 3/2 H₂(g)", "mean_from_the_starting_surface": {"r²SCAN+rVV10": 0.42, "RPBE": 0.89, "rev-vdW-DF2": 0.35}, "methods_on_its_sign": "they agree"}], "taking_off_an_atom": {"about": "The energy to take one atom of the surface into the gas, alone or with ligands from within 5 Å. PET-MAD-S ranked up to 12 unlike atoms that have enough within that reach, mostly with only their own and the nearest others, and DFT relaxed what the easiest of those left behind. That had no further search, so each value is an upper bound on its reaction's energy in this cell. A lone atom was taken from a modified site. Bonds and moves are net changes, since a like atom can drop into the hole. Only these products were tried.", "from_this_surface": [{"leaves_as": "Ru(g)", "its_unpaired_electrons_in_r²SCAN+rVV10": 4, "energy_eV": {"r²SCAN+rVV10": 7.43, "RPBE": 6.45, "rev-vdW-DF2": 7.7}, "methods_on_the_sign": "they agree", "bonds_cut": {"Al–Ru": 4, "Ru–Ru": 2, "Ru–N": 2}, "net_bonds_gained_by_the_rest": {"Ru–N": 1, "Al–N": -1, "Al–Al": -1}, "atoms_tried": 4, "largest_move_of_the_rest_Å": 0.97, "doubts": ["Some of these results are doubtful; see the notes after them."], "notes_on_the_results": {"doubts": ["It's magnetic in r²SCAN+rVV10 (3.2 μB over all atoms) but hardly or not at all in RPBE, so that may be r²SCAN's known excess of magnetism."]}}], "from_the_starting_surface": [{"leaves_as": "Ru(g)", "its_unpaired_electrons_in_r²SCAN+rVV10": 4, "energy_eV": {"r²SCAN+rVV10": 7.37, "RPBE": 6.73, "rev-vdW-DF2": 7.73}, "methods_on_the_sign": "they agree", "bonds_cut": {"Al–Ru": 6}, "atoms_tried": 1, "largest_move_of_the_rest_Å": 0.07, "doubts": ["Some of these results are doubtful; see the notes after them."], "notes_on_the_results": {"doubts": ["It's magnetic in r²SCAN+rVV10 (4.3 μB over all atoms) but hardly or not at all in RPBE, so that may be r²SCAN's known excess of magnetism."]}}]}, "the_modified_layer": {"about": "All in r²SCAN+rVV10, as means over each group. For the surface's own atoms, two numbers are the values before and after the modification. Bonds are judged by distance. A back bond joins two of the starting surface's atoms, other than H and terminal groups, and counts as broken once it's 25% longer or another atom has gone into it. ICOHP (more negative for a stronger covalent bond, and not a bond energy) and the bond order ICOBI come from our DFT code's own, still provisional projection, and compare only between bonds of the same elements. Bader's charges are left out where their basins are in doubt. Löwdin's depend on the projection, and show only trends.", "added_atoms": [{"atoms": "2 N, bonded to 3 Al and 1 Ru, with at least one of those over 0.6 Å above it", "height_over_those_Å": 0.13, "Bader_charge_e": -2.12, "Löwdin_charge_e": -0.92, "N–Al": {"length_Å": 1.897, "range_Å": [1.83, 2.03], "ICOHP_eV": -5.67, "ICOBI": 0.6}, "N–Ru": {"length_Å": 1.978, "ICOHP_eV": -3.88, "ICOBI": 0.56}}, {"atoms": "2 N, bonded to 4 Al and 2 Ru, with at least one of those over 0.6 Å above it", "height_over_those_Å": -0.02, "Bader_charge_e": -2.13, "Löwdin_charge_e": -0.9, "N–Ru": {"length_Å": 2.201, "range_Å": [2.14, 2.26], "ICOHP_eV": -2.19, "ICOBI": 0.35}, "N–Al": {"length_Å": 2.032, "range_Å": [1.92, 2.18], "ICOHP_eV": -3.91, "ICOBI": 0.4}}, {"atoms": "2 N, bonded to 3 Al and 1 Ru", "height_over_those_Å": 0.48, "Bader_charge_e": -2.19, "Löwdin_charge_e": -0.99, "N–Al": {"length_Å": 1.827, "range_Å": [1.78, 1.88], "ICOHP_eV": -6.14, "ICOBI": 0.67}, "N–Ru": {"length_Å": 2.257, "ICOHP_eV": -1.82, "ICOBI": 0.34}}, {"atoms": "2 N, bonded to 2 Al and 1 Ru", "height_over_those_Å": 0.76, "Bader_charge_e": -1.66, "Löwdin_charge_e": -0.79, "N–Al": {"length_Å": 1.903, "ICOHP_eV": -5.9, "ICOBI": 0.62}, "N–Ru": {"length_Å": 1.822, "ICOHP_eV": -6.52, "ICOBI": 1.01}}, {"atoms": "2 N, bonded to 1 Al and 3 Ru", "height_over_those_Å": 0.78, "Bader_charge_e": -1.34, "Löwdin_charge_e": -0.69, "N–Al": {"length_Å": 1.9, "ICOHP_eV": -6.07, "ICOBI": 0.64}, "N–Ru": {"length_Å": 1.992, "ICOHP_eV": -4.08, "ICOBI": 0.62}}, {"atoms": "2 N, bonded to 3 Al", "height_over_those_Å": 0.79, "Bader_charge_e": -2.39, "Löwdin_charge_e": -1.03, "N–Al": {"length_Å": 1.799, "range_Å": [1.76, 1.83], "ICOHP_eV": -6.53, "ICOBI": 0.77}}], "lowest_and_highest_added_atom_over_the_starting_top_Å": [-0.7, 1.89], "mean_distance_to_the_nearest_like_added_atom_Å": {"N": 2.83}, "the_surface's_atoms": [{"atoms": "4 Al, bonded to 1 N of the added atoms", "rise_Å": 0.0, "Bader_charge_e": [2.16, 2.17], "change_of_Löwdin_charge_e": 0.19, "back_bonds_an_atom": {"before": 8.0, "kept": 7.0, "broken": 1.0}, "kept_back_bonds": {"to": "Ru", "length_Å": [2.573, 2.651], "ICOHP_eV": [-1.71, -1.55], "ICOBI": [0.266, 0.242]}}, {"atoms": "2 Al, bonded to 3 N of the added atoms", "rise_Å": 0.82, "Bader_charge_e": [1.72, 2.38], "change_of_Löwdin_charge_e": 0.75, "back_bonds_an_atom": {"before": 6.0, "kept": 3.0, "broken": 3.0, "new": {"Al": 1.0}}, "kept_back_bonds": {"to": "Ru", "length_Å": [2.574, 2.677], "ICOHP_eV": [-1.89, -1.69], "ICOBI": [0.346, 0.248]}}, {"atoms": "2 lifted Al, bonded to 3 N of the added atoms", "rise_Å": 1.67, "Bader_charge_e": [1.72, 2.45], "change_of_Löwdin_charge_e": 1.14, "back_bonds_an_atom": {"before": 6.0, "kept": 2.0, "broken": 4.0}, "kept_back_bonds": {"to": "Ru", "length_Å": [2.577, 2.731], "ICOHP_eV": [-2.08, -0.58], "ICOBI": [0.394, 0.083]}}, {"atoms": "4 Al, bonded to 4 N of the added atoms", "rise_Å": 0.66, "Bader_charge_e": [1.72, 2.48], "change_of_Löwdin_charge_e": 1.1, "back_bonds_an_atom": {"before": 6.0, "kept": 2.0, "broken": 4.0, "new": {"Al": 0.5}}, "kept_back_bonds": {"to": "Ru", "length_Å": [2.578, 3.001], "ICOHP_eV": [-2.08, -0.44], "ICOBI": [0.394, 0.054]}}, {"atoms": "8 Ru, bonded to 1 N of the added atoms", "rise_Å": 0.01, "Bader_charge_e": [-1.94, -0.8], "change_of_Löwdin_charge_e": 0.18, "size_of_the_Hirshfeld_moment_μB": [0.19, 0.01], "back_bonds_an_atom": {"before": 7.0, "kept": 5.0, "broken": 2.0, "new": {"Ru": 1.8}}, "kept_back_bonds": {"to": "Al", "length_Å": [2.574, 2.673], "ICOHP_eV": [-1.77, -1.48], "ICOBI": [0.293, 0.234]}}, {"atoms": "4 Ru, bonded to 2 N of the added atoms", "rise_Å": 0.02, "Bader_charge_e": [-1.83, 0.11], "change_of_Löwdin_charge_e": 0.35, "size_of_the_Hirshfeld_moment_μB": [0.3, 0.01], "back_bonds_an_atom": {"before": 6.0, "kept": 3.5, "broken": 2.5, "new": {"Ru": 3.0}}, "kept_back_bonds": {"to": "Al", "length_Å": [2.577, 2.791], "ICOHP_eV": [-1.91, -1.07], "ICOBI": [0.36, 0.162]}}], "broken_back_bonds_in_the_cell": 34, "the_cell's_net_and_summed_absolute_moments_μB": {"before": [0.01, 6.2], "after": [-0.13, 2.4], "note": "2.2 of that last sum lies on the held atoms at the slab's back, and not in the modified layer."}}, "levels_eV": {"work_function_before_and_after": {"r²SCAN+rVV10": [4.83, 4.8], "RPBE": [4.58, 4.54], "rev-vdW-DF2": [4.93, 4.93]}, "its_change": {"r²SCAN+rVV10": -0.03, "RPBE": -0.04, "rev-vdW-DF2": 0.0}}, "other_structures": {"others_that_r²SCAN+rVV10_relaxed_to_within_0.01_to_0.2_eV_a_cell": 2, "some_with_other_sites_or_bonds (which needn't be the next lowest)": [{"r²SCAN+rVV10_energy_above_this_one_eV_a_cell": 1.07, "added_atoms": "2 N bonded to 1 Al and 3 Ru; 2 N bonded to 1 Al and 3 Ru, with at least one of those over 0.6 Å above it; 2 N bonded to 2 Al and 2 Ru; 2 N bonded to 2 Al and 2 Ru, with at least one of those over 0.6 Å above it; 2 N bonded to 3 Al and 1 Ru, with at least one of those over 0.6 Å above it; 1 N bonded to 3 Al; 1 N bonded to 3 Al and 1 Ru. Broken bonds of the surface's own: 37. New ones: 18."}]}, "structure": {"about": "Relaxed in r²SCAN+rVV10, in Cartesian Å, and without its 32 deepest atoms.", "cell": [[11.907, 0.0, 0.0], [-5.954, 8.42, 0.0], [0.0, 0.0, 26.0]], "added": ["N 2.96 2.44 10.18", "N 8.91 2.44 10.18", "N -0.01 1.84 9.50", "N 5.94 1.84 9.50", "N 7.28 4.88 9.48", "N 1.32 4.88 9.48", "N 4.42 7.90 9.47", "N -1.53 7.90 9.47", "N 4.45 4.27 8.26", "N -1.50 4.27 8.26", "N 7.54 2.99 7.59", "N 1.58 2.99 7.59"], "others": ["Al 10.26 1.31 9.96", "Al 4.30 1.31 9.96", "Al 2.87 3.88 9.11", "Al 8.82 3.88 9.11", "Al 1.75 1.59 9.10", "Al 7.71 1.59 9.10", "Al 6.06 3.57 8.78", "Al 0.11 3.57 8.78", "Ru 4.53 6.24 8.40", "Ru -1.42 6.24 8.40", "Ru 7.33 6.25 8.28", "Ru 1.38 6.25 8.28", "Ru 5.93 8.39 8.23", "Ru -0.02 8.39 8.23", "Ru 2.96 8.17 8.16", "Ru -3.00 8.17 8.16", "Ru 2.99 2.01 6.31", "Ru 8.95 2.01 6.31", "Ru 0.02 2.05 6.27", "Ru 5.97 2.05 6.27", "Ru -2.99 6.31 6.25", "Ru 2.96 6.31 6.25", "Al -1.50 4.18 6.24", "Al 4.46 4.18 6.24", "Ru -0.01 6.34 6.24", "Ru 5.94 6.34 6.24", "Al 1.51 4.24 6.14", "Al 7.46 4.24 6.14", "Al 10.43 0.00 6.13", "Al 4.47 0.00 6.13", "Al -4.48 8.40 6.07", "Al 1.48 8.40 6.07"]}, "notes_on_the_results": {"doubts": ["It's magnetic in r²SCAN+rVV10 (2.4 μB over all atoms) but hardly or not at all in RPBE, so that may be r²SCAN's known excess of magnetism.", "Of the starting surface: It's magnetic in r²SCAN+rVV10 (6.2 μB over all atoms) but hardly or not at all in RPBE, so that may be r²SCAN's known excess of magnetism."]}, "run_times": ["r²SCAN+rVV10 relaxation of the starting surface in our DFT code, with other functionals' single points (64 atoms): 1,956 s on 16 vCPUs (AMD EPYC).", "r²SCAN+rVV10 relaxations of a gas in our DFT code, with other functionals' single points, 5 runs (1 to 4 atoms): 29 to 407 s each on 8 vCPUs (AMD EPYC, Intel Xeon).", "relaxations with the treatment undone, on the learned potential PET-MAD-S (1.6): 24 s on 32 vCPUs (Intel Xeon).", "r²SCAN+rVV10 relaxations of the surfaces that products leave behind, in our DFT code, with other functionals' single points, 2 runs (63 to 75 atoms): 566 to 3,435 s each on 32 vCPUs (AMD EPYC, Intel Xeon).", "basin hopping on the learned potentials PET-MAD-XS and PET-MAD-S (1.6), 2 runs (76 atoms): 1,035 to 1,495 s each on 16 vCPUs (AMD EPYC).", "random changes to structures, with no calculation, 2 runs: 5 to 6 s each on 4 vCPUs (AMD EPYC).", "relaxations with a learned potential, and not DFT, 5 runs (76 atoms): 1 to 15 s each on one shared H100.", "r²SCAN+rVV10 relaxations of a coverage's candidates in our DFT code, with other functionals' single points (76 atoms): 11,884 s on 32 vCPUs (Intel Xeon)."]}